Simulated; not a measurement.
{"formula": "FrPdPo", "space_group": "C2/m", "property": "electric field gradients and quadrupole couplings", "method": {"name": "r²SCAN+rVV10", "program": "our DFT code", "known_error": "In our tests on 74 crystals, 83 quadrupole couplings of various elements lay typically 10% from the measured ones, and within 25% four times in five, though small ones can be far off."}, "notes": ["The gradients are for atoms at rest. Vzz is the tensor's principal value of largest size. A coupling is the size of eQVzz/h, for the isotope's tabulated quadrupole moment Q (Stone, IAEA, INDC(NDS)-0833, 2021).", "Spin–orbit coupling is left out, which can move the gradients at and beside Po. In our tests it moved some heavy elements' by next to nothing, and Bi's in Bi₂Se₃ by over half.", "The gradient at Pd is what is left of large parts that cancel. In our repeats of gradients over 0.3 × 10²¹ V/m² that passed our other checks, our DFT code's and VASP's sizes differed by over a quarter at 3 of 36 sites of Pd and 12 of 55 of Pt.", "We haven't compared a gradient at Fr and Po with measurement, so the known error doesn't cover it.", "The remaining notes are on the crystal's structure and ground state.", "Nearly all the compounds of Fr and Po from which the hull is built are copies of like elements' compounds, so a missing competing phase is likelier than usual."], "caution": "Some of these results are doubtful; see the notes after them.", "values": {"sites": {"Fr": {"Vzz_1e21_V_per_m2": -16.6, "asymmetry": 0.25}, "Pd": {"Vzz_1e21_V_per_m2": 4.25, "asymmetry": 0.83, "Vzz_axis": "towards a neighbouring Po", "isotope": "105Pd", "quadrupole_coupling_size_MHz": 67.9, "highest_NQR_line_MHz": 18.5}, "Po": {"Vzz_1e21_V_per_m2": -78.5, "asymmetry": 0.23}}}, "structure": {"cell": {"a": 14.652, "b": 4.7, "c": 6.945, "beta": 110.22}, "sites": [["Fr", "4i", 0.1132, 0, 0.2888], ["Pd", "4i", 0.2102, 0, 0.8969], ["Po", "4i", 0.3822, 0, 0.2312]], "relaxed_in": "r²SCAN+rVV10", "starting_structure": "a guess, made by putting other elements into another crystal's structure, with its cell estimated from like compounds, by learned potentials and a fit to DFT's volumes"}, "ground_state": {"method": "r²SCAN+rVV10", "program": "our DFT code", "energy_above_hull_meV_per_atom": 33, "magnetic_order": "none"}, "notes_on_the_results": {"notes": ["By Löwdin's projections, Pd's d orbitals hold 9.47 electrons, and dxy + dx²−y² − (dxz + dyz)/2 − dz² is +0.15, with z along the axis of Vzz. These counts move charge from anions to cations, so they compare only between sites with like neighbours, and to about 0.03 electron. A positive imbalance makes Vzz more positive, but uneven p orbitals, which aren't counted, often outweigh it.", "At Fr and Po, a coarser mesh of k-points may change the gradient by up to a quarter, or by 0.04 × 10²¹ V/m² where it is small.", "Where the asymmetry is near 1, Vzz's sign and axis say little.", "The remaining notes are on the crystal's structure and ground state.", "The crystal's relaxation began in space group P-1 with 6 atoms in the primitive cell, and ended within 0.03 Å of the higher symmetry of space group C2/m."]}, "run_times": {"this_property": ["Our DFT code, r²SCAN+rVV10 single point with electric field gradients, 2 runs (6 atoms): 82 s (880 k-points) and 2.1 min (1,800 k-points) on 16 vCPUs (Intel Xeon).", "Our DFT code, r²SCAN+rVV10 single point (6 atoms, 432 k-points): 47 s on 16 vCPUs (Intel Xeon).", "Together these used 69 vCPU-minutes."]}}